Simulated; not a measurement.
{"formula": "LiCo2Cl6", "space_group": "C2/c", "property": "magnetic ground state among collinear orders", "method": {"name": "r²SCAN+U+rVV10 (U = 2.3 eV on Co)", "program": "dft", "known_error": "On oxides and halides with a U in our tests, it told rightly whether a magnet has a net moment or is an antiferromagnet in 158 of 184, missed measured ordered moments by 0.3 μB on average, and gave an order to 10 of 11 that really have none. Its competing phases and elements may have used any of our builds. Put on one zero, their energies agreed within 0.13 meV per atom in nine of ten, but about one magnetic run in fifty ended in another state."}, "notes": ["The moments are spins alone, and a site's is that within a sphere whose radius is about 0.4 of its atom's shortest bond.", "A label such as Cl1 counts that element's sites, in the structure's order."], "caution": "Some of these results are doubtful; see the notes after them.", "structure": {"cell": {"a": 11.942, "b": 10.868, "c": 6.383, "beta": 99.92}, "sites": [["Li", "4e", 0, 0.0948, 0.25], ["Co", "8f", 0.1948, 0.4111, 0.3078], ["Cl", "8f", 0.1171, 0.083, 0.6188], ["Cl", "8f", 0.1288, 0.248, 0.1276], ["Cl", "8f", 0.1271, 0.4183, 0.6185]], "relaxed_in": "r²SCAN+U+rVV10 (U = 2.3 eV on Co)", "starting_structure": "a calculated one from the Alexandria database"}, "values": {"magnetic_order": "antiferromagnetic", "kind_of_order_is_decided_in_this_method": true, "net_moment_μB_per_formula_unit": 0.0, "site_moments_μB": {"Co": [2.65, -2.65], "Cl1": [0.11, -0.11], "Cl2": [0.17, -0.17], "Cl3": [0.03, -0.03]}, "list_of_orders": [{"order": "the ground state's order (spins opposed in all of the Co–Co pairs at 3.73 Å, none at 4.34 Å and none at 4.64 Å)", "energy_meV_per_magnetic_atom": -13.4}, {"order": "spins opposed in all of the Co–Co pairs at 3.73 Å, none at 4.34 Å and all at 4.64 Å", "energy_meV_per_magnetic_atom": -11.3}, {"order": "spins opposed in half of the Co–Co pairs at 3.73 Å, none at 4.34 Å and none at 4.64 Å", "energy_meV_per_magnetic_atom": -8.4}, {"order": "spins opposed in none of the Co–Co pairs at 3.73 Å, none at 4.34 Å and all at 4.64 Å", "energy_meV_per_magnetic_atom": -2.9}, {"order": "parallel spins", "energy_meV_per_magnetic_atom": 0}]}, "ground_state": {"method": "r²SCAN+U+rVV10", "program": "dft", "energy_above_hull_meV_per_atom": 122}, "notes_on_the_results": {"notes": ["By their coarse meshes of k-points, the list's energies can be several meV off.", "The crystal's relaxation moved far from the starting structure.", "Spins are opposed in all of the Co–Co pairs at 3.73 Å and in none at 4.35 Å. The spins form (010) layers 1.9 to 3.5 Å apart, two up and two down.", "This is the lowest state found from 16 collinear starts. The list's distances and energies, per Co, are from rougher runs with fewer k-points, on the structure relaxed from parallel spins. With the two compared states relaxed and with the full k-points, this state lies 14.4 meV per Co below parallel spins. The list leaves out further states, from +10.4 up.", "The electrons with a U may settle in several states, and this is the lowest that a search found in this cell.", "The crystal comes out as a metal with its U, which suits insulators: a U favours moments, and an order of charges or orbitals that would open a gap can be missed."]}}